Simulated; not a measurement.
{"formula": "Ni2B", "space_group": "Fm-3m", "property": "optical response and colour of a metal", "method": {"name": "r²SCAN", "program": "dft", "known_error": "In our tests on 21 metals, its reflectance near 633 nm missed the measured one by 4 percentage points in the median, but by 19 to 28 in copper, TiN and AuAl₂, and in an earlier test by 38 in VN."}, "notes": ["The spectrum is that of independent particles, without local fields or spin–orbit coupling. The free electrons' damping isn't calculated, but taken as 0.1 eV. The transitions between bands are smeared by 0.1 eV, and their lifetimes, which would smooth peaks and dips, are left out.", "A reflectance is a flat surface's at normal incidence, and the colour is that of its mirror reflection in daylight. They and ε are means over polarisations. The film is free-standing and has that mean ε, and the sunlight is AM1.5G. The sphere is far smaller than the wavelength, and a value for a range is a mean over photon energy.", "The lowest plasmon is taken as the first energy at which ε₁ rises through zero with an ε₂ under 2, or under 5 if that zero is sharp. The strongest peak of energy loss can lie far higher. Over 8 eV ε₁ often grazes zero, so the plasmon can be many eV wide, and another zero could have counted. Its energy hasn't been tested against measurement."], "values": {"unscreened_plasma_energy_of_free_electrons_eV": 6.28, "lowest_plasmon_eV": 8.59, "interband_onset_eV": null, "reflectance_percent": {"450 nm": 45, "550 nm": 56, "633 nm": 66, "650 nm": 66}, "permittivity_at_633_nm": {"ε1": -11, "ε2": 21}, "interband_ε2": {"0.5 eV": 19, "0.75 eV": 18, "1 eV": 20, "1.25 eV": 23, "1.5 eV": 27, "2 eV": 18, "3 eV": 13, "5 eV": 10}, "plasmonic_quality_−ε1/ε2_at_633_nm": 0.51, "colour_CIELAB": {"L*": 80, "a*": 4, "b*": 11, "C*": 12}, "sunlight_absorbed_by_an_opaque_piece_percent": 38, "daylight_through_a_10_nm_film_percent": 29, "absorption_of_a_small_sphere_in_water_um2_per_um3": {"400 to 700 nm": 18, "700 to 1350 nm": 5.2}, "mean_interband_ε2_from_800_to_2500_nm": 21}, "structure": {"cell": {"a": 4.816}, "sites": [["Ni", "8c", 0.25, 0.25, 0.25], ["B", "4a", 0, 0, 0]], "relaxed_in": "r²SCAN", "starting_structure": "a calculated one from the Alexandria database"}, "ground_state": {"method": "r²SCAN", "program": "dft", "energy_above_hull_meV_per_atom": 38, "magnetic_order": "none"}, "notes_on_the_results": {"notes": ["The mean ε₁ first rises through zero at 2.70 eV, but with an ε₂ of 12 that is too damped to count as a plasmon. The lowest zero that is sharp, or has little loss, is the plasmon at 8.59 eV.", "Up to 8 eV, the mean ε₂ of the transitions between bands has local peaks of 29 at 1.6 eV and 15 at 4.7 eV. It is already over 1 at 0.3 eV, the lowest energy that is looked at, so no onset is given. A clear window, in which it stays under 1 just above the plasmon, is looked for only where the plasmon lies under 5 eV.", "Between 0.5 and 5 eV, a small sphere of it in water absorbs with its most prominent peak at 4.41 eV, where its cross-section for each volume is 43 μm² per μm³ and ε is −0.46 + 10i. The sphere's plasmon needs ε₁ near −3.5 and a small ε₂.", "The remaining notes are on the crystal's structure and ground state.", "The crystal lies 38 meV per atom above another structure of this formula, a measured one (COD 1511265) in space group I4/mcm."]}, "run_times": {"this_property": ["r²SCAN single point with independent-particle optics (3 atoms, 13×13×13 k-mesh, 41 bands, k·p interpolation between the k-points): 18 s on 4 vCPUs (AMD EPYC)."]}}